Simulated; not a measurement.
{"molecule": "Co(CO)4", "what": "The cross section and rate for the ionisation of tetracarbonylcobalt by electrons, with its polarisability, in the gas", "formula": "C4CoO4", "ligands": {"CO": "carbonyl"}, "about": "Each species is calculated as one molecule in vacuum, in its lowest form found. Molecules are chosen to fill series, and some have never been made.", "series": ["The ions of M(CO)4, in the gas", "The ions of Co(CO)ₙ, in the gas"], "method": {"structure": "The lowest form found of the neutral, a doublet, from starts that the learned potential OrbMol-v2 proposed. It was relaxed in ωB97X-D3(BJ), in PySCF.", "cross_section": "The binary-encounter-Bethe (BEB) model of Kim and Rudd (Phys. Rev. A 50, 3954), a formula with no fitted constant, on the binding and kinetic energies of Hartree–Fock orbitals from PySCF 2.15.1. Those are in def2-TZVP. The level with the largest share (78%) of the orbital that ωB97X-D3(BJ)'s ion lacks is moved to ωB97M-V's vertical ionisation energy, as is any that lies above that, and the others keep Hartree–Fock's energies, which are often too deep. The rates depend strongly on those levels, so they're rougher than the peak. It's the total over all the ions that a collision gives, but leaves out excitation followed by autoionisation. Orbitals of like energies are listed together. Atoms beyond Ne have that basis uncontracted, and SBKJC core potentials, after Huo and Kim (Chem. Phys. Lett. 319, 576). Ionisation from those cores is left out.", "on_G₀W₀'s_levels": "The same sum, on ωB97X-D3(BJ)'s orbitals in that basis, with their binding energies from PySCF's G₀W₀ (density-fitted, by analytic continuation), and with no level moved. Each estimates a band of the photoelectron spectrum, without spin–orbit coupling, though beyond about 20 eV a real band often breaks up into satellites. Levels that DFT puts deeper than 40 eV only keep DFT's energies, and are marked so. A level's make-up is Löwdin's, in the free atoms' orbitals. Each spin has levels of its own, which only roughly stand for the ion's multiplets.", "dipole_and_polarisability": "ωB97M-V without its VV10 term, in PySCF, with all electrons in x2c-TZVPPall and diffuse functions. The polarisability is the electronic part alone, from the dipole in small static fields."}, "checks_against_measurements": ["On 1 measured peak cross section of a transition metal's compound, BEB on Hartree–Fock's levels is off by 0.30 Å² (2.0%), but that is too few to judge. BEB on G₀W₀'s levels is off by 9.7%.", "The rates, and the cross sections away from the peak, aren't checked.", "On 23 measured first photoelectron bands of transition metals' compounds (mostly closed shells), G₀W₀ is off by a mean of 0.25 eV (2.6%) and at most 0.7 eV, which passes the limit of 5% that was set beforehand. Their deeper levels aren't checked.", "On 16 measured polarisabilities (of hydrides, halides, three metallocenes and OsO4), ωB97M-V is off by a mean of 0.31 Å³ (3.6%), which passes the limit of 6% that was set beforehand, as do its trends. It had no case like this one, so this counts as unchecked."], "doubts": ["Some of these results are doubtful; see the notes after them."], "vertical_ionisation_energy_eV": {"ωB97M-V": 7.9, "PBE0-D3(BJ)": 8.13, "r²SCAN-D4": 8.54, "B2GP-PLYP-D3(BJ)": 8.21}, "Hartree–Fock_orbitals_[binding_eV,kinetic_eV,electrons]": [[7.4, 57.2, 2, "moved to the ionisation energy"], [13.4, 177.4, 2], [13.7, 113.8, 1], [14.3, 111.5, 2], [16.4, 128.6, 2], [16.9, 53.6, 4], [17.4, 54.5, 5], [17.4, 72.7, 2], [17.7, 50.8, 1], [18.3, 112.0, 2], [18.4, 55.5, 5], [19.3, 52.8, 1], [19.7, 52.2, 1], [20.1, 142.2, 3], [22.0, 81.6, 3], [22.2, 69.8, 3], [22.7, 66.0, 1], [23.2, 57.7, 1], [41.2, 77.9, 7], [41.9, 78.5, 1], [77.5, 113.4, 3], [86.4, 116.4, 3], [121.4, 60.1, 1], [128.9, 61.0, 1], [309.5, 436.1, 8], [562.2, 794.4, 8]], "BEB_cross_section_Å²": {"8 eV": 0.0147, "10 eV": 0.33, "12 eV": 0.63, "15 eV": 1.06, "20 eV": 2.39, "30 eV": 6.13, "50 eV": 10.1, "70 eV": 11.7, "100 eV": 12.4, "200 eV": 11.2, "500 eV": 7.31, "1000 eV": 4.65}, "its_peak": {"eV": 106, "Å²": 12.4}, "BEB_rate_coefficient_for_Maxwellian_electrons_m³_per_s": {"kT = 2 eV": {"value": 3.4e-16, "with_the_methods'_highest_and_lowest_ionisation_energies": [2.3e-16, 3.4e-16]}, "kT = 3 eV": {"value": 1.9e-15, "with_the_methods'_highest_and_lowest_ionisation_energies": [1.5e-15, 1.9e-15]}, "kT = 5 eV": {"value": 1.1e-14, "with_the_methods'_highest_and_lowest_ionisation_energies": [9.6e-15, 1.1e-14]}, "kT = 10 eV": {"value": 6.2e-14, "with_the_methods'_highest_and_lowest_ionisation_energies": [5.9e-14, 6.2e-14]}}, "on_G₀W₀'s_levels": {"G₀W₀_levels_[binding_eV,kinetic_eV,electrons,make-up]": [[7.9, 133.1, 2, "58% Co 3d"], [8.6, 148.8, 2, "61% Co 3d"], [8.9, 148.0, 1, "53% Co 3d"], [9.0, 175.5, 2, "84% Co 3d"], [9.7, 183.2, 2, "86% Co 3d"], [14.9, 65.3, 3, "34% C 2s, 25% C 2p"], [15.0, 72.4, 2, "29% C 2s, 24% C 2p"], [15.1, 93.0, 1, "33% Co 3d, 23% O 2p"], [16.1, 55.6, 12, "66% O 2p, 29% C 2p"], [16.4, 54.4, 4, "62% O 2p, 33% C 2p"], [16.8, 53.9, 2, "44% O 2p, 24% C 2p"], [19.1, 72.1, 6, "55% O 2p"], [19.6, 56.6, 2, "30% O 2p, 29% C 2s"], [35.2, 79.1, 8, "57% O 2s"], [68.7, 114.3, 5, "99% Co 3p", "DFT's"], [70.4, 115.0, 1, "99% Co 3p", "DFT's"], [107.0, 60.2, 2, "96% Co 3s", "DFT's"], [283.2, 435.4, 8, "99% C 1s", "DFT's"], [525.5, 793.7, 8, "100% O 1s", "DFT's"]], "BEB_cross_section_Å²": {"8 eV": 0.00502, "10 eV": 0.319, "12 eV": 0.817, "15 eV": 1.49, "20 eV": 3.89, "30 eV": 8.6, "50 eV": 13.3, "70 eV": 15.1, "100 eV": 15.7, "200 eV": 14.0, "500 eV": 9.15, "1000 eV": 5.81}, "its_peak": {"eV": 101, "Å²": 15.7}, "BEB_rate_coefficient_for_Maxwellian_electrons_m³_per_s": {"kT = 2 eV": 4.1e-16, "kT = 3 eV": 2.6e-15, "kT = 5 eV": 1.6e-14, "kT = 10 eV": 8.7e-14}, "agreement": "Its first level, at 7.93 eV, is within 1% of ωB97M-V's vertical ionisation energy. Its peak is 27% above that on Hartree–Fock's levels, and its rate at kT = 3 eV is 36% above theirs."}, "in_ωB97M-V": {"dipole_moment_D": 0.32, "mean_polarisability_Å³": 13.4}, "atoms_in_ωB97X-D3(BJ)_Å": "Co 0.000 0.000 0.000; C -1.502 -0.287 1.015; O -2.437 -0.500 1.623; C 1.632 -0.309 0.782; O 2.644 -0.534 1.245; C -0.089 1.272 -1.321; O -0.146 2.028 -2.166; C -0.090 -1.511 -1.062; O -0.143 -2.437 -1.713", "notes_on_the_results": {"doubts": ["In the reference determinant of B2GP-PLYP-D3(BJ), Co(CO)4 is a mixture of spins (⟨S²⟩ is 1.35, against 0.75 for a pure doublet), which makes B2GP-PLYP-D3(BJ) less sure."]}, "run_times": ["ωB97X-D3(BJ) relaxations of a neutral species, with its vibrations, and its single points in four functionals and with spin–orbit coupling, and its ions at that structure, its Hartree–Fock orbitals and its dipole in small fields, in PySCF (9 atoms): 2,097 s on 8 vCPUs (AMD EPYC).", "ωB97X-D3(BJ) single points of a neutral and its cation, with the neutral's Hartree–Fock orbitals and G0W0 levels, in PySCF (9 atoms): 238 s on 8 vCPUs (AMD EPYC)."]}